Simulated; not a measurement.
{"formula": "CuNiSbS3", "space_group": "P2_12_12_1", "property": "Seebeck coefficient against doping and temperature", "of": {"carriers": "electrons"}, "method": {"name": "Boltzmann equation at a constant relaxation time, on HSE06's bands with spin–orbit coupling, as our own script fitted them to its levels and r²SCAN's", "program": "The DFT code and BoltzTraP2 26.3.1", "known_error": "In our tests on 16 doped crystals with gaps under 1 eV in r²SCAN, it missed 66 measured coefficients by 20 μV/K in the median, and nine in ten by under 70."}, "notes": ["BoltzTraP2 interpolated the bands from 270 k-points that symmetry leaves distinct, and misses further points near the edges by about 4 meV.", "Each mass is that of one parabolic band with as many electrons and the same conductivity or Seebeck coefficient.", "The values without an axis are for grains of all orientations side by side.", "While one sign of carrier conducts, the coefficient depends on how the relaxation time changes with energy, and not on its length. The second set of values has scattering in proportion to the density of states, which in doped crystals missed measurements by more, nearly always falling short, and sometimes had the wrong sign.", "The highest power factor is sought among the dopings of 10¹⁷ to 10²¹ per cm³ that give the coefficient the carriers' own sign, and leave the Fermi level within 0.5 eV of the gap.", "Doping only moves the Fermi level in the static crystal's bands, which is crude at 10²¹ per cm³. Phonon drag and polarons are left out, and whether the crystal can be so doped or so heated isn't calculated.", "The remaining notes are on the crystal's structure and ground state.", "r²SCAN puts Cu's and Ag's filled d levels too high, so such a compound's gap is typically 0.6 to 1.1 eV too narrow, and can close."], "caution": "Some of these results are doubtful; see the notes after them.", "values": {"net_doping_per_cm3": [1e+18, 1e+19, 1e+20, 1e+21], "seebeck_coefficient_microvolt_per_K": {"300 K": [-606, -412, -240, -111], "600 K": [-736, -537, -342, -159], "900 K": [-754, -577, -380, -184]}, "seebeck_coefficient_with_scattering_by_density_of_states_microvolt_per_K": {"300 K": [-445, -252, -93, -39], "600 K": [-614, -416, -228, -99], "900 K": [-671, -501, -307, -142]}, "seebeck_coefficient_by_axis_microvolt_per_K": {"a": {"300 K": [-607, -414, -245, -115], "600 K": [-745, -547, -352, -169], "900 K": [-734, -591, -394, -200]}, "b": {"300 K": [-584, -389, -220, -123], "600 K": [-736, -538, -344, -168], "900 K": [-761, -581, -383, -189]}, "c": {"300 K": [-616, -421, -246, -106], "600 K": [-732, -534, -338, -152], "900 K": [-757, -571, -373, -176]}}, "conductivity_over_relaxation_time_1e18_per_ohm_m_s": {"300 K": [0.025, 0.24, 2.2, 16], "600 K": [0.016, 0.16, 1.5, 13], "900 K": [0.013, 0.12, 1.2, 11]}, "conductivity_over_relaxation_time_by_axis_1e18_per_ohm_m_s": {"a": {"300 K": [0.013, 0.13, 1.2, 8.8], "600 K": [0.0088, 0.088, 0.86, 7.6], "900 K": [0.0076, 0.073, 0.73, 6.7]}, "b": {"300 K": [0.019, 0.18, 1.6, 9.8], "600 K": [0.011, 0.11, 1.1, 9.1], "900 K": [0.0089, 0.088, 0.87, 7.9]}, "c": {"300 K": [0.042, 0.41, 3.8, 28], "600 K": [0.027, 0.27, 2.6, 22], "900 K": [0.021, 0.21, 2.1, 18]}}, "undoped_seebeck_coefficient_microvolt_per_K": {"900 K": 239}, "undoped_seebeck_coefficient_with_scattering_by_density_of_states_microvolt_per_K": {"900 K": 348}, "undoped_seebeck_coefficient_by_axis_microvolt_per_K": {"a": {"900 K": 583}, "b": {"900 K": 134}, "c": {"900 K": -53}}, "undoped_conductivity_over_relaxation_time_1e18_per_ohm_m_s": {"900 K": 0.0027}, "undoped_conductivity_over_relaxation_time_by_axis_1e18_per_ohm_m_s": {"a": {"900 K": 0.0033}, "b": {"900 K": 0.0017}, "c": {"900 K": 0.0033}}, "undoped_carriers_of_each_sign_per_cm3": {"900 K": 8.1e+16}, "fermi_level_above_the_conduction_band_bottom_eV": {"300 K": [-0.1, -0.04, 0.03, 0.12], "600 K": [-0.29, -0.18, -0.05, 0.08], "900 K": [-0.51, -0.33, -0.15, 0.04]}, "conductivity_mass_in_electron_masses": {"300 K": [1.1, 1.2, 1.3, 1.8], "600 K": [1.8, 1.8, 1.8, 2.2], "900 K": [2.3, 2.3, 2.3, 2.6]}, "seebeck_mass_in_electron_masses": {"300 K": [2.4, 2.5, 2.9, 4.1], "600 K": [3.3, 3.3, 3.3, 3.3], "900 K": [3.0, 3.0, 3.0, 2.8]}, "highest_power_factor_over_relaxation_time_1e10_W_per_m_K2_s": {"300 K": 20, "600 K": 33, "900 K": 37}, "doping_at_that_power_factor_per_cm3": {"300 K": 7e+20, "600 K": 8e+20, "900 K": 1e+21}, "seebeck_coefficient_at_that_power_factor_microvolt_per_K": {"300 K": -127, "600 K": -177, "900 K": -187}, "gap_of_these_bands_eV": 1.39}, "structure": {"cell": {"a": 4.907, "b": 7.44, "c": 12.326}, "sites": [["Cu", "4a", 0.0201, 0.1209, 0.4366], ["Ni", "4a", 0.0081, 0.6291, 0.7488], ["Sb", "4a", 0.0458, 0.1275, 0.1331], ["S", "4a", 0.2146, 0.1253, 0.9094], ["S", "4a", 0.223, 0.6296, 0.9075], ["S", "4a", 0.2191, 0.3768, 0.7045]], "relaxed_in": "r²SCAN", "starting_structure": "a calculated one from the Materials Project"}, "ground_state": {"method": "r²SCAN", "program": "dft", "energy_above_hull_meV_per_atom": 0, "magnetic_order": "none"}, "notes_on_the_results": {"notes": ["The bands are r²SCAN's, corrected by a fit to HSE06's own levels at 50 k-points. Near the edges the fit misses a point that is left out of it by about 14 meV, on average.", "The bands have a gap of 1.39 eV, against a gap of 0.48 eV in r²SCAN with spin–orbit coupling.", "Within 0.3 eV of their bottom, the conduction bands have minima at a point near k = (0.32, 0, 0) (2 valleys, in one spin–orbit branch), at a point near k = (0.32, 0, 0) (2 valleys, in one spin–orbit branch, 0.03 eV higher), at a point near k = (0, 0, 0.22) (2 valleys, in one spin–orbit branch, 0.08 eV higher), at the zone-boundary point k = (0.5, 0.5, 0) (one valley, shared by 2 bands, 0.09 eV higher) and further off at other points. Here k is in the reciprocal axes of the conventional cell. Near the conduction band's bottom the fit misses one of HSE06's own levels by 52 meV, so a valley there may be only the fit's, and the electrons' masses and coefficients may be well off. Valleys with a barrier of under 15 meV between them count as one. Where the coupling parts the spins, a valley that is named for a point may lie beside it.", "The undoped crystal's own electrons and holes change the coefficient by 10 μV/K or more up to 10¹⁸ per cm³ at 900 K, and the second set's often at heavier doping and lower temperature too. Those values hang on the gap, and on giving electrons and holes the same relaxation time.", "The undoped values hang on the gap, and the coefficient above all on the assumption that electrons and holes have the same relaxation time. At 900 K they hold only for a perfect crystal, since a real one's defects can outnumber so few carriers. At 300 and 600 K the gap is too wide for the sums to give them."]}, "run_times": {"this_property": ["r²SCAN+SOC single point with band energies, 10 runs (24 atoms, 40 k-points): from 47 s (bands at 8 k-points) to 3.2 min (bands at 46 k-points) on 16 vCPUs, summing to 17 min.", "Gaussian-process model of a hybrid's correction to the bands, 4 runs: 2 to 4 s each on 4 vCPUs (AMD EPYC), summing to 11 s.", "HSE06+SOC single point with band energies, 7 runs (24 atoms, 18 k-points, bands at 6 k-points, light settings): 7.2 to 8.7 min each on 16 vCPUs (AMD EPYC), summing to 55 min.", "BoltzTraP2, band interpolation and Boltzmann transport (24 atoms, 42 bands, 270 irreducible k-points): 9 s on 4 vCPUs (AMD EPYC).", "BoltzTraP2, band interpolation and search for valleys (24 atoms, 42 bands, 270 irreducible k-points): 4 s on 4 vCPUs (AMD EPYC).", "Together these used 19 vCPU-hours."]}}